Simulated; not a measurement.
{"formula": "RbNb3O8", "space_group": "Pmmn", "property": "electric field gradients and quadrupole couplings", "method": {"name": "r²SCAN", "program": "dft", "known_error": "In our tests on 74 crystals, 83 quadrupole couplings of various elements lay typically 10% from the measured ones, and within 25% four times in five, though small ones can be far off."}, "notes": ["The gradients are for atoms at rest. Vzz is the tensor's principal value of largest size. A coupling is the size of eQVzz/h, for the isotope's tabulated quadrupole moment Q (Stone, IAEA, INDC(NDS)-0833, 2021). A site's number counts its element's sites in the structure's order.", "The remaining notes are on the crystal's structure and ground state.", "In a wide-gap oxide of Ti, V, Nb, Ta, Mo or W, the gap in r²SCAN is typically 0 to 15% below the measured edge of absorption, by our tests."], "caution": "Some of these results are doubtful; see the notes after them.", "structure": {"origin_choice": 2, "cell": {"a": 3.804, "b": 9.122, "c": 11.204}, "sites": [["Rb", "2a", 0.25, 0.25, 0.0524], ["Nb", "2b", 0.25, 0.75, 0.4882], ["Nb", "4e", 0.25, 0.0617, 0.7222], ["O", "2a", 0.25, 0.25, 0.5622], ["O", "2a", 0.25, 0.25, 0.8036], ["O", "4e", 0.25, 0.5524, 0.8476], ["O", "4e", 0.25, 0.5939, 0.3279], ["O", "4e", 0.25, 0.5961, 0.5907]], "relaxed_in": "r²SCAN", "starting_structure": "a guess, made by putting other elements into another crystal's structure, and relaxing or resizing it with learned potentials"}, "values": {"sites": {"Rb": {"Vzz_1e21_V_per_m2": 1.97, "asymmetry": 0.27, "isotope": "87Rb", "quadrupole_coupling_size_MHz": 6.35, "highest_NQR_line_MHz": 3.22}, "Nb1": {"Vzz_1e21_V_per_m2": 2.99, "asymmetry": 0.27, "Vzz_axis": "along c", "isotope": "93Nb", "quadrupole_coupling_size_MHz": 23.2, "highest_NQR_line_MHz": 3.84}, "Nb2": {"Vzz_1e21_V_per_m2": 4.83, "asymmetry": 0.93, "Vzz_axis": "towards a neighbouring O", "isotope": "93Nb", "quadrupole_coupling_size_MHz": 37.3, "highest_NQR_line_MHz": 5.76}, "O1": {"Vzz_1e21_V_per_m2": 3.44, "asymmetry": 0.33, "isotope": "17O", "quadrupole_coupling_size_MHz": 2.13, "highest_NQR_line_MHz": 0.625}, "O2": {"Vzz_1e21_V_per_m2": -1.49, "asymmetry": 0.07, "isotope": "17O", "quadrupole_coupling_size_MHz": 0.921, "highest_NQR_line_MHz": 0.276}, "O3": {"Vzz_1e21_V_per_m2": -2.66, "asymmetry": 0.28, "isotope": "17O", "quadrupole_coupling_size_MHz": 1.65, "highest_NQR_line_MHz": 0.486}, "O4": {"Vzz_1e21_V_per_m2": -3.32, "asymmetry": 0.89, "isotope": "17O", "quadrupole_coupling_size_MHz": 2.06, "highest_NQR_line_MHz": 0.554}, "O5": {"Vzz_1e21_V_per_m2": -1.9, "asymmetry": 0.34, "isotope": "17O", "quadrupole_coupling_size_MHz": 1.18, "highest_NQR_line_MHz": 0.345}}}, "ground_state": {"method": "r²SCAN", "program": "dft", "energy_above_hull_meV_per_atom": 0, "magnetic_order": "none"}, "notes_on_the_results": {"notes": ["By Löwdin's projections, Nb1's d orbitals hold 3.04 electrons, and dxy + dx²−y² − (dxz + dyz)/2 − dz² is 0.00, with z along the axis of Vzz; Nb2's d orbitals hold 3.07 electrons, and dxy + dx²−y² − (dxz + dyz)/2 − dz² is −0.21, with z along the axis of Vzz. These counts move charge from anions to cations, so they compare only between sites with like neighbours, and to about 0.03 electron. A positive imbalance makes Vzz more positive, but uneven p orbitals, which aren't counted, often outweigh it.", "Where the asymmetry is near 1, Vzz's sign and axis say little."]}, "run_times": {"this_property": ["r²SCAN single point with electric field gradients (24 atoms, 108 k-points): 4 s on 16 vCPUs (AMD EPYC).", "r²SCAN single point (24 atoms, 108 k-points): 15 s on 16 vCPUs (Intel Xeon).", "Together these used 5.1 vCPU-minutes."]}}